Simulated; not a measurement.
{"formula": "AcAlSeO6", "space_group": "P312", "property": "refractive index and optical absorption", "method": {"name": "r²SCAN by independent particles, moved to HSE06's gap, without excitons, local fields, phonons or spin–orbit coupling", "program": "dft", "known_error": "In our tests on 54 crystals with direct gaps over 1.2 eV, it missed the refractive index measured below the gap by 3% on average, while Abbe numbers were about a quarter too high, and absorption near the edge was often only half the measured."}, "notes": ["The remaining notes are on the crystal's structure and ground state.", "The gap in r²SCAN is typically 20 to 30% too narrow, by our tests."], "caution": "Some of these results are doubtful; see the notes after them.", "structure": {"cell": {"a": 4.936, "c": 5.391}, "sites": [["Al", "1a", 0, 0, 0], ["Ac", "1d", "1/3", "2/3", 0.5], ["Se", "1e", "2/3", "1/3", 0], ["O", "6l", 0.3474, 0.0587, 0.1923]], "relaxed_in": "r²SCAN", "starting_structure": "a calculated one from the Alexandria database"}, "values": {"refractive_index_at_long_wavelengths": 1.85, "electronic_permittivity": 3.41, "refractive_index_at_589_nm": 1.87, "birefringence_at_long_wavelengths": 0.007, "birefringence_at_589_nm": 0.006, "abbe_number": 49, "onset_of_direct_absorption_at_1_per_μm_eV": 5.19, "onset_above_band_gap_eV": 0.63, "onset_of_direct_absorption_at_10_per_μm_eV": 5.54, "direct_absorption_at_589_nm_per_μm": 0, "efficiency_of_an_ideal_solar_cell_0.5_μm_thick_by_direct_absorption_percent": 0.0}, "ground_state": {"method": "r²SCAN", "program": "dft", "energy_above_hull_meV_per_atom": 48, "magnetic_order": "none"}, "notes_on_the_results": {"notes": ["Every transition is moved up by 1.25 eV, which makes the least direct gap 4.82 eV, as in HSE06. The band gap in HSE06 is 4.57 eV, and without phonons nothing is absorbed between the two.", "The transition across r²SCAN's least direct gap, at Γ, is weak: its Kane energy 2|p|²/m is 0.02 eV, as a mean over polarisations (0.02 across c and 0.00 along c). That is summed over the 2 transitions within about 0.03 eV of the lowest. The first transition at that point whose mean Kane energy is 1 eV or more lies 0.39 eV higher.", "Direct absorption that is under 1 per μm, but can still matter in a thick piece, begins at the least direct gap of 4.82 eV.", "Some polarisation reaches 1 per μm at 5.05 eV, and at 5.21 eV all of them do, a spread of 0.15 eV. By axis, it is first reached at 5.21 eV across c and 5.05 eV along c.", "Up to 12 eV, the mean ε₂, smoothed by 0.1 eV, has peaks of 2.0 at 5.9 eV and 7.6 at 11.2 eV.", "Spin–orbit coupling, which is left out, narrows the least direct gap by 0.10 eV, and may move the onsets by as much.", "The onsets share the error of HSE06's gap. In our tests on crystals other than halides to which it gave 4 to 6 eV, HSE06 missed 14 measured band gaps by 0.4 eV on average, nearly always too narrow, and 28 edges of absorption by as much, either way."]}, "run_times": {"this_property": ["HSE06 single point with band energies (9 atoms, 4×4×4 k-mesh, bands at 1 k-point): 17 s on 16 vCPUs (Intel Xeon).", "r²SCAN single point with independent-particle optics, 2 runs (9 atoms, 6×6×6 k-mesh): 24 s (1 k-point for the optics, 28 empty bands) and 10 min (38 empty bands, k·p interpolation between the k-points) on 4 vCPUs (Intel Xeon).", "Together these used 46 vCPU-minutes."]}}